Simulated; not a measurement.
{"formula": "Zr6AsCl15", "space_group": "Im-3m", "property": "refractive index and optical absorption", "method": {"name": "r²SCAN by independent particles, moved to HSE06's gap, without excitons, local fields, phonons or spin–orbit coupling", "program": "dft", "known_error": "In our tests on 54 crystals with direct gaps over 1.2 eV, it missed the refractive index measured below the gap by 3% on average, while Abbe numbers were about a quarter too high, and absorption near the edge was often only half the measured."}, "notes": ["The onsets share the error of HSE06's gap. In our tests on 150 semiconductors to which it gave 1 to 4 eV, HSE06 missed the measured gap by 0.3 eV on average, and was up to about 1 eV too narrow in ionic ones.", "The remaining notes are on the crystal's structure and ground state.", "The gap of a halide in r²SCAN is typically 25 to 35% too narrow, by our tests."], "caution": "Some of these results are doubtful; see the notes after them.", "values": {"refractive_index_at_long_wavelengths": 2.72, "electronic_permittivity": 7.37, "refractive_index_at_589_nm": 4.18, "abbe_number": null, "onset_of_direct_absorption_at_1_per_μm_eV": 1.88, "onset_above_band_gap_eV": 0.01, "onset_of_direct_absorption_at_10_per_μm_eV": 1.92, "direct_absorption_at_589_nm_per_μm": 57, "efficiency_of_an_ideal_solar_cell_0.5_μm_thick_by_direct_absorption_percent": 25.0}, "structure": {"cell": {"a": 10.272}, "sites": [["Zr", "12e", 0.2438, 0, 0], ["As", "2a", 0, 0, 0], ["Cl", "6b", 0, 0.5, 0.5], ["Cl", "24h", 0, 0.2494, 0.2494]], "relaxed_in": "r²SCAN", "starting_structure": "a guess, made by putting other elements into another crystal's structure, and relaxing or resizing it with learned potentials"}, "ground_state": {"method": "r²SCAN", "program": "dft", "energy_above_hull_meV_per_atom": 0, "magnetic_order": "none"}, "notes_on_the_results": {"notes": ["Every transition is moved up by 0.38 eV, which makes the least direct gap 1.88 eV, as in HSE06. That is also its band gap, to within 0.02 eV.", "The transition across r²SCAN's least direct gap, at N, is forbidden or nearly so: its Kane energy 2|p|²/m is under 0.01 eV. The first transition at that point whose mean Kane energy is 1 eV or more lies 0.16 eV higher. But absorption is strong just above that gap, so the transition across the least direct gap doesn't describe the edge.", "Up to 9 eV, the mean ε₂, smoothed by 0.1 eV, has 5 peaks, of which the lowest in energy and the most prominent are 18 at 2.1 eV, 6.6 at 5.4 eV, 4.4 at 7.2 eV and 5.0 at 8.6 eV.", "Light of 589 nm lies above the direct gap, so the index there is the real part of a complex one, which we haven't tested and which can change fast with the wavelength. The index doesn't rise from 656 nm to 486, where it is 4.58 and 2.03, so it has no Abbe number.", "Sunlight (AM1.5G) offers 17.9 mA/cm² above the band gap of 1.86 eV, of which a film 500 nm thick on a mirror, with no reflection at its front, absorbs 17.3. With only the radiative loss of a perfect absorber with that gap, a film's efficiency would be 25.0%."]}, "run_times": {"this_property": ["HSE06 single point with band energies (22 atoms, 3×3×3 k-mesh, bands at 5 k-points): 52 s on 16 vCPUs (Intel Xeon).", "r²SCAN single point with independent-particle optics (22 atoms, 32 k-points, 225 bands, k·p interpolation between the k-points): 99 s on 4 vCPUs (Intel Xeon).", "r²SCAN single point with independent-particle optics (22 atoms, 32 k-points, 1 k-point for the optics, 63 empty bands): 34 s on 4 vCPUs (Intel Xeon).", "Together these used 23 vCPU-minutes."]}}